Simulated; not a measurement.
{"formula": "Ba4RhAsBr2", "space_group": "P2/m", "property": "Bader charges", "method": {"name": "r²SCAN+rVV10, with Bader's analysis of the density", "program": "our DFT code", "known_error": "In our tests on over 100 crystals, our DFT code's and VASP's mean charges of an element differed by 0.01 e in the median, and by about 0.3 e at most, in perchlorates, where our DFT code's match a calculation with all the electrons."}, "notes": ["A Bader charge is not an oxidation state: in a salt it's usually smaller, and in an alloy it also counts how the atoms share the space.", "Our own script averages the atoms' charges, and gives any maximum of the density on a bond between two like atoms of a non-metal or metalloid to those atoms."], "caution": "The crystal's structure or ground state is in some doubt; see the notes after the results.", "values": {"mean_charges_e": {"Ba": 1.28, "Rh": -1.61, "As": -1.81, "Br": -0.85}, "mean_basin_volumes_Å3": {"Ba": 29.8, "Rh": 39.5, "As": 44.2, "Br": 43.2}}, "structure": {"cell": {"a": 7.987, "b": 4.627, "c": 8.273, "beta": 108.9}, "sites": [["Ba", "2m", 0.2481, 0, 0.7871], ["Ba", "2n", 0.2322, 0.5, 0.2126], ["Rh", "1a", 0, 0, 0], ["As", "1e", 0.5, 0.5, 0], ["Br", "1f", 0, 0.5, 0.5], ["Br", "1g", 0.5, 0, 0.5]], "relaxed_in": "r²SCAN+rVV10", "starting_structure": "a calculated one from the Alexandria database"}, "ground_state": {"method": "r²SCAN+rVV10", "program": "our DFT code", "energy_above_hull_meV_per_atom": 1, "magnetic_order": "none"}, "notes_on_the_results": {"notes": ["The remaining notes are on the crystal's structure and ground state.", "In our tests on compounds of Rh, Ir, Pd, Pt or Au with oxygen or a halogen, so narrow a gap in r²SCAN+rVV10 was typically 45 to 65% narrower than HSE06's, which may itself be too wide."]}, "run_times": {"this_property": ["Our DFT code, r²SCAN+rVV10 single point with Bader charges (8 atoms, 140 k-points): 54 s on 4 vCPUs (Intel Xeon)."]}}